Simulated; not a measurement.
{"formula": "BaSi4O9", "space_group": "P321", "property": "point defect", "of": {"defect": "Cl on O's site", "site": ["O", "6g", 0.1114, 0.7863, 0.33]}, "method": {"name": "DD-RSH-CAM supercell at one k-point, with the atoms held where r²SCAN left them after a search in PBEsol, and corrected for its size", "program": "VASP 6.6.1, with our DFT code for the band gap and the permittivities, and pydefect 0.10.1 for the correction", "known_error": "Seventeen donors' levels were 0.19 eV from measured ones on average, but the six deeper than 0.1 eV were 0.4 off and the worst 1.7."}, "notes": ["The study in r²SCAN has these doubts. A charge more negative than −1 would be unusual for this defect, and isn't counted. Its last electrons may be trapped on the host's atoms beside it. Whether a charge more negative than −1 is stable isn't known, since that turns on an energy that this method can't give. The hybrid ran only on its structures, so a level beside a charge of −2 isn't settled here either.", "In our tests on nine oxides of Zn, Cd or main-group metals, DD-RSH-CAM's gap was always wider than the measured one, by 0.7 eV on average. So this gap may be too wide, and levels may lie nearer one edge or both than is given.", "The remaining notes are on the crystal's structure and ground state.", "The measured crystal that matches it was made under high pressure, and may be only metastable at normal pressure.", "A real form can lie above another if it is made at high pressure or temperature. DFT can also misrank two forms, as r²SCAN puts rutile above anatase, and hcp Co above bcc.", "The gap in r²SCAN is typically 20 to 30% too narrow, by our tests."], "caution": "Some of these results are doubtful; see the notes after them.", "values": {"host_band_gap_eV": 8.71, "stable_charges": [1, -1], "further_charges_may_be_stable": true, "transition_levels": [{"charges": "+1/-1", "above_valence_band_eV": 7.02, "below_conduction_band_eV": 1.68}]}, "structure": {"cell": {"a": 11.266, "c": 4.487}, "sites": [["Ba", "3e", 0.3343, 0, 0], ["Si", "1a", 0, 0, 0], ["Si", "2d", "1/3", "2/3", 0.9032], ["Si", "3f", 0.8188, 0, 0.5], ["Si", "6g", 0.1477, 0.6649, 0.4125], ["O", "3f", 0.5289, 0, 0.5], ["O", "6g", 0.0713, 0.1491, 0.7657], ["O", "6g", 0.1114, 0.7863, 0.33], ["O", "6g", 0.186, 0.6018, 0.1308], ["O", "6g", 0.2586, 0.7406, 0.6759]], "relaxed_in": "r²SCAN", "starting_structure": "a measured one from the Crystallography Open Database"}, "ground_state": {"method": "r²SCAN", "program": "our DFT code", "energy_above_hull_meV_per_atom": 30, "magnetic_order": "none"}, "notes_on_the_results": {"notes": ["Charges from +1 to −3 were calculated, in a supercell of 126 atoms whose images lie 11.3 Å apart. There, at one mean-value k-point, away from Γ, VASP relaxed 22 defect structures with PBEsol, and then, with r²SCAN, the best at each charge that the defect held. A relaxation stops, often at its first step in the second functional, once it is predicted to gain under 4 meV more in the first or 8 meV in the second, and that gain is counted. One that runs out of steps may have up to 50 meV left. The size correction (after Kumagai and Oba) uses a static permittivity of 8.3 to 9.2 by axis. Of three sites it is on the one that is lowest at a charge of +1, by 0.28 and 0.75 eV in PBEsol. Its other charges were started only there, and on another site its levels may differ. Of the five sites that O has, only three were calculated.", "VASP then ran DD-RSH-CAM on six of the defect's structures and on the perfect cell, with the atoms held. Those are the states that were stable in r²SCAN or might become so, and the hybrid hasn't tested any other charge. The valence-band top is the perfect cell's highest level, moved by r²SCAN's step from its k-point to the true top, and the gap of 8.7 eV is DD-RSH-CAM's by our DFT code. DD-RSH-CAM's share of exact exchange falls from 100% at short range to 35% at long range, which is the inverse of the crystal's electronic permittivity, and is half way between at 0.3 Å.", "As the Fermi level rises through the gap, the defect's charge seems to go from +1 to −1, then −2, then −3. (+1/−1) lies 7.02 eV above the valence-band top and 1.68 eV below the conduction-band bottom. It takes more than one electron at once (negative U), and there the charge 0 lies 0.57 eV higher. (−1/−2) isn't settled, and came out 7.98 eV above the valence-band top and 0.73 eV below the conduction-band bottom. (−2/−3) isn't settled, and came out 8.32 eV above the valence-band top and 0.39 eV below the conduction-band bottom.", "Counting from the valence-band top, the study from r²SCAN's energies, in HSE06's gap of 6.5 eV, has (+1/−1) at 5.26 eV; (−1/−2) at 6.29 eV. That puts (+1/−1) 1.20 eV and (−1/−2) 0.16 eV below HSE06's conduction-band bottom. Not all of that study's levels are settled.", "At a charge of +1, it has 2 Si at 2.24 to 2.40 Å, 1 O at 2.68 Å and 1 Ba at 2.99 Å, where O had 2 Si at 1.66 Å, 1 O at 2.61 Å and 1 Ba at 2.87 Å, and lies 0.4 Å off the site. At a charge of −1, it has 1 Si at 2.21 Å and 2 O at 2.56 to 2.62 Å, where O had 2 Si at 1.66 Å and 1 O at 2.75 Å (of which 1 Si is now 2.82 Å away), and lies 1.8 Å off the site. At a charge of −2, with one unpaired electron and 52% of the atoms' spin on two Si, it has 2 Si at 2.37 to 2.53 Å and 6 O at 2.56 to 2.89 Å, where O had 2 Si at 1.66 Å and 2 O at 2.63 to 2.75 Å (of which 1 Si is now 2.90 Å away), and lies 2.0 Å off the site. At a charge of −3, it has 2 Si at 2.29 to 2.59 Å and 4 O at 2.57 to 2.78 Å, where O had 2 Si at 1.66 Å and 1 O at 2.63 Å (of which 1 Si is now 3.06 Å away), and lies 2.2 Å off the site, and 2 O atoms have moved 0.6 to 0.8 Å away from the defect's site.", "At a charge of −2 and −3 it has moved so far that it is really an interstitial beside a vacancy. Only the nearest neighbours are listed, so longer bonds may be left out.", "The remaining notes are on the crystal's structure and ground state.", "The crystal's relaxation began in space group P3 with 42 atoms in the primitive cell, and ended within 0.03 Å of the higher symmetry of space group P321.", "Another structure of this formula, one from the Materials Project in space group P-6c2, lies 21 meV per atom below the crystal."]}, "run_times": {"this_property": ["Our DFT code, r²SCAN DFPT permittivity and Born charges with their ground state (42 atoms, 20 k-points, further k-points of its own for the field's response): 3.2 min on 4 vCPUs (Intel Xeon Platinum 8124M).", "Our DFT code, RPA@r²SCAN dielectric matrix at one q-point with its ground state (42 atoms, 2 k-points, 2,058 empty bands, 150 eV screening cutoff): 2.1 min on 16 vCPUs (AMD EPYC).", "Our DFT code, DD-RSH-CAM single point (42 atoms, 20 k-points): 2.8 min on 16 vCPUs (AMD EPYC).", "Our DFT code, DD-RSH-CAM's screened stand-in single point with band energies (42 atoms, 20 k-points, bands at 1 k-point): 2.8 min on 16 vCPUs (AMD EPYC).", "Our DFT code, r²SCAN single point (42 atoms, 20 k-points): 67 s on 4 vCPUs (AMD EPYC 7R43).", "Our DFT code, HSE06 single point with band energies (42 atoms, 20 k-points, bands at 1 k-point): 3.0 min on 16 vCPUs (AMD EPYC).", "Our DFT code, r²SCAN single point with band energies (42 atoms, 45 k-points, bands at 4 k-points): 14 s on 16 vCPUs (AMD EPYC).", "Our DFT code, r²SCAN DFPT Γ-point phonons, permittivity and Born charges with their ground state (42 atoms, 20 k-points, further k-points of its own for the field's response): 2.5 min on 16 vCPUs (AMD EPYC).", "pydefect, finite-size charge corrections, 30 runs: 2 to 4 s each on 4 vCPUs, summing to 86 s.", "Its runs, timed or not, include those on the perfect crystal, and the semilocal search for the defect's structures."]}}